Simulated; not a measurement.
{"formula": "Co2Ni5Cu2", "space_group": "C2/m", "property": "electric field gradients and quadrupole couplings", "method": {"name": "r²SCAN", "program": "our DFT code", "known_error": "In our tests on 74 crystals, none a known magnet or with a U, 83 quadrupole couplings lay typically 10% from the measured ones, but small ones can be far off, and in four salts with nearly degenerate d orbitals Fe's Mössbauer splittings were mostly 1.6 to 3 times too large."}, "notes": ["The gradients are for atoms at rest. Vzz is the tensor's principal value of largest size. A coupling is the size of eQVzz/h, for the isotope's tabulated quadrupole moment Q (Stone, IAEA, INDC(NDS)-0833, 2021). A site's number counts its element's sites in the structure's order.", "The gradients are those of the magnetic state, whose order, uneven filling of the orbitals or slight distortion can give a site a gradient or an asymmetry that the structure's symmetry forbids. Where it makes a site's atoms differ, the largest is given. An NQR line leaves out the hyperfine field of that order, which would split it.", "The remaining notes are on the crystal's structure and ground state.", "r²SCAN puts the magnetic metals Cr, Fe and Co too low in energy beside many of their compounds, so one that has been made can seem unstable, most of all where that element is among its competing phases.", "r²SCAN can give a metal moments that are too large, or that the real one lacks, and can choose the wrong order."], "caution": "Some of these results are doubtful; see the notes after them.", "values": {"sites": {"Co": {"Vzz_1e21_V_per_m2": -1.75, "asymmetry": 0.15, "isotope": "59Co", "quadrupole_coupling_size_MHz": 17.7, "highest_NQR_line_MHz": 3.79}, "Ni1": {"Vzz_1e21_V_per_m2": -1.09, "asymmetry": 0.72, "isotope": "61Ni", "quadrupole_coupling_size_MHz": 4.28, "highest_NQR_line_MHz": 2.32}, "Ni2": {"Vzz_1e21_V_per_m2": 1.96, "asymmetry": 0.86, "isotope": "61Ni", "quadrupole_coupling_size_MHz": 7.69, "highest_NQR_line_MHz": 4.29}, "Ni3": {"Vzz_1e21_V_per_m2": -0.52, "asymmetry": 0.53, "isotope": "61Ni", "quadrupole_coupling_size_MHz": 2.03, "highest_NQR_line_MHz": 1.06}, "Cu": {"Vzz_1e21_V_per_m2": -0.42, "asymmetry": 0.89, "Vzz_axis": "along b", "isotope": "63Cu", "quadrupole_coupling_size_MHz": 2.24, "highest_NQR_line_MHz": 1.26}}}, "structure": {"cell": {"a": 7.9, "b": 3.474, "c": 7.476, "beta": 109.34}, "sites": [["Co", "4i", 0.3301, 0, 0.1078], ["Ni", "2a", 0, 0, 0], ["Ni", "4i", 0.0054, 0, 0.6696], ["Ni", "4i", 0.3393, 0, 0.7854], ["Cu", "4i", 0.3318, 0, 0.4446]], "relaxed_in": "r²SCAN", "starting_structure": "a calculated one from the Alexandria database"}, "ground_state": {"method": "r²SCAN", "program": "our DFT code", "energy_above_hull_meV_per_atom": 51, "magnetic_order": "ferromagnetic"}, "notes_on_the_results": {"notes": ["By Löwdin's projections, Cu's d orbitals hold 9.75 electrons, and dxy + dx²−y² − (dxz + dyz)/2 − dz² is −0.01, with z along the axis of Vzz. These counts move charge from anions to cations, so they compare only between sites with like neighbours, and to about 0.03 electron. A positive imbalance makes Vzz more positive, but uneven p orbitals, which aren't counted, often outweigh it.", "The gradient at Ni1, Ni2 and Ni3 is less sure than the known error says. In our repeats of gradients over 0.3 × 10²¹ V/m² that passed our other checks, our DFT code's and VASP's sizes differed by over a quarter at 17 of 48 sites of Ni and 12 of 44 of Ir, against 4% of all others.", "At Co, Ni1, Ni2 and Ni3, a coarser mesh of k-points may change the gradient by up to a quarter, or by 0.04 × 10²¹ V/m² where it is small.", "Where the asymmetry is near 1, Vzz's sign and axis say little."]}, "run_times": {"this_property": ["Our DFT code, r²SCAN single point with electric field gradients, 2 runs (9 atoms, spin-polarised): 2.4 min (1,920 k-points) and 5.3 min (4,200 k-points) on 16 vCPUs (AMD EPYC).", "Our DFT code, r²SCAN single point (9 atoms, 1,152 k-points, spin-polarised): 2.0 min on 16 vCPUs (AMD EPYC).", "Together these used 2.6 vCPU-hours."]}}